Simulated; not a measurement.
{"formula": "Cd2Sn2SbP3", "space_group": "C2", "property": "surface energy and band edges", "of": {"face": "(1 0 0)", "terminations": ["half a plane of SbP, with Sn at 1.53 Å beneath it as cut", "half a plane of SbP, with Sn at 1.53 Å beneath it as cut"]}, "method": {"name": "r²SCAN+rVV10 on a slab, with HSE06 for the band edges that are marked so", "program": "dft", "known_error": "In our tests on ten faces, ionisation energies were on average 0.4 eV off in HSE06 and 0.8 in r²SCAN, and up to 1.1 and 1.7 too low (MgO), and seven faces' affinities 0.3 and 0.4 eV off on average, and up to 0.9 and 1.2; the surface energy is untested."}, "notes": ["The cut leaves half of one plane on each side, and a face that ends in a whole plane can have very different values.", "The cut breaks 2.7 Cd–P (2.56 Å), 2.7 Cd–Sb (2.78 Å), 2.7 Sn–P (2.52 Å) and 2.7 Sn–Sb (2.77 Å) bonds per nm², for the two new faces together.", "The slab's two sides end in the same planes, but their atoms may lie differently, so its energy and stress are their means, and any pair of numbers has one for each.", "The slab is bare and stoichiometric. A learned potential (PET-OMat) chose its cut and starting positions, from which r²SCAN+rVV10 relaxed it, with its middle held. A reconstruction may have been missed.", "The values leave out spin–orbit coupling."], "caution": "Some of these results are doubtful; see the notes after them.", "values": {"mean_surface_energy_J_per_m2": 0.7, "ionisation_energy_eV": [5.1, 5.1], "electron_affinity_eV": [4.64, 4.64], "ionisation_energy_hse06_eV": [5.28, 5.28], "electron_affinity_hse06_eV": [4.48, 4.48], "mean_tensile_surface_stress_averaged_over_directions_N_per_m": 1.2, "outer_atoms_move_out_from_slab_middle_A": [{"P": -0.02, "Sb": 0.19}, {"P": -0.02, "Sb": 0.19}]}, "structure": {"cell": {"a": 13.273, "b": 6.029, "c": 6.097, "beta": 116.65}, "sites": [["Cd", "4c", 0.1358, 0, 0.8632], ["Sn", "4c", 0.1286, 0.5332, 0.3909], ["Sb", "2a", 0, 0.2603, 0], ["P", "2b", 0, 0.7672, 0.5], ["P", "4c", 0.2505, 0.2739, 0.7393]], "relaxed_in": "r²SCAN+rVV10", "starting_structure": "a calculated one from the Open Quantum Materials Database", "slab": {"atoms": 64, "thickness_A": 23.7, "surface_cell": {"a": 6.1, "b": 12.06, "gamma": 90.0}}}, "ground_state": {"method": "r²SCAN+rVV10", "program": "dft", "energy_above_hull_meV_per_atom": 25, "magnetic_order": "none"}, "notes_on_the_results": {"notes": ["Relaxing forms new Sb–P bonds of 2.57 Å.", "It moves Sn atoms by up to 1.1 Å, so the values are of a face that has rearranged, and may no longer end as it was cut.", "Another cut of this face gives 0.8 J/m².", "The remaining notes are on the crystal's structure and ground state.", "In r²SCAN+rVV10, a gap as narrow as this crystal's is often half the real one, or less."]}, "run_times": {"this_property": ["The learned potential PET-OMat, first guess at the structure, which DFT may not use (8 atoms): 8 s on 4 vCPUs (Intel Xeon).", "The learned potential PET-OMat, screening and relaxations of candidate slabs, 3 runs (at most 128 atoms): from 57 s (1 face) to 4.2 min (15 faces) on 16 vCPUs, summing to 6.4 min.", "r²SCAN+rVV10 single point, 30 runs: from 18 s (16 atoms, 105 k-points) to 6.1 min (64 atoms, 45 k-points, cell with vacuum) on 16 vCPUs (AMD EPYC), summing to 43 min.", "r²SCAN+rVV10 single point, 8 runs: from 14 s (8 atoms, 140 k-points) to 5.7 min (48 atoms, 15 k-points, cell with vacuum) on 4 vCPUs, summing to 11 min.", "r²SCAN+rVV10 single point (48 atoms, 12 k-points, cell with vacuum): 5 s on one H100 GPU.", "r²SCAN+rVV10 relaxation in a fixed cell, 9 runs (8 k-points, cell with vacuum): from 82 s (48 atoms, 6 steps) to 3.5 min (64 atoms, 8 steps) on 16 vCPUs (AMD EPYC), summing to 19 min.", "r²SCAN+rVV10 relaxation in a fixed cell (48 atoms, 8 k-points, cell with vacuum, 12 steps): 8 s on one H100 GPU.", "r²SCAN+rVV10 single point with band energies, 5 runs (64 atoms, cell with vacuum): from 2.8 min (12 k-points, bands at 17 k-points) to 3.3 min (15 k-points, bands at 17 k-points) on 16 vCPUs (AMD EPYC), summing to 15 min.", "r²SCAN+rVV10 single point with band energies, 2 runs (8 atoms, bands at 1 k-point): 14 s (75 k-points) and 18 s (5×5×5 k-mesh) on 4 vCPUs (AMD EPYC).", "HSE06 single point with band energies (8 atoms, 75 k-points, bands at 1 k-point): 27 s on 16 vCPUs (AMD EPYC).", "HSE06 single point, 3 runs (48 atoms, 6 k-points, cell with vacuum): 63 to 70 min each on 16 vCPUs (AMD EPYC), summing to 3.4 h.", "HSE06 single point, 2 runs (48 atoms, 6 k-points, cell with vacuum): 34 to 36 min each on 32 vCPUs (AMD EPYC).", "Together these used 114 vCPU-hours and 13 s of an H100.", "These runs were for 8 cuts of its faces together."]}}